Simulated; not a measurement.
{"formula": "CaCuAs", "space_group": "P6_3/mmc", "property": "point defect", "of": {"defect": "interstitial Cu"}, "method": {"name": "DD-RSH-CAM supercell at one k-point, with the atoms held where r²SCAN left them after a search in PBEsol, and corrected for its size", "program": "VASP 6.6.1, with our DFT code for the band gap and the permittivities, and pydefect 0.10.1 for the correction"}, "notes": ["Charges from +3 to −3 were calculated, in a supercell of 48 atoms whose images lie 10.7 Å apart. There, at one mean-value k-point, away from Γ, VASP relaxed 16 defect structures with PBEsol, and then, with r²SCAN, the best at each charge that the defect held. A relaxation stops, often at its first step in the second functional, once it is predicted to gain under 4 meV more in the first or 8 meV in the second, and that gain is counted. One that runs out of steps may have up to 50 meV left. The size correction (after Kumagai and Oba) uses a static permittivity of 20 to 22 by axis.", "Where Cu has a partly filled d or f shell, its levels are less sure, since its structures and spins come from semilocal functionals, and a hybrid too can misplace such a shell.", "Only its likeliest places were calculated, so a lower one may have been missed. Only the nearest neighbours are listed, so longer bonds may be left out."], "caution": "Some of these results are doubtful; see the notes after them.", "structure": {"cell": {"a": 4.158, "c": 7.945}, "sites": [["Ca", "2a", 0, 0, 0], ["Cu", "2c", "1/3", "2/3", 0.25], ["As", "2d", "1/3", "2/3", 0.75]], "relaxed_in": "r²SCAN", "starting_structure": "a calculated one from the Materials Project"}, "values": {"host_band_gap_eV": 0.62}, "ground_state": {"method": "r²SCAN", "program": "our DFT code", "energy_above_hull_meV_per_atom": 0, "magnetic_order": "none"}, "notes_on_the_results": {"notes": ["VASP then ran DD-RSH-CAM on four of the defect's structures and on the perfect cell, with the atoms held. Those are the states that were stable in r²SCAN or might become so, with any other spin that lay lowest in PBEsol but that neither of the two could hold, and the hybrid hasn't tested any other charge. The valence-band top is the perfect cell's highest level, moved by r²SCAN's step from its k-point to the true top, and the gap of 0.6 eV is DD-RSH-CAM's by our DFT code. DD-RSH-CAM's share of exact exchange falls from 100% at short range to 8% at long range, which is the inverse of the crystal's electronic permittivity, and is half way between at 0.4 Å. In our tests DD-RSH-CAM gives Cu₂O its measured gap, but makes those of CuCl, CuBr and CuI 0.5 to 0.8 eV too wide.", "As the Fermi level rises through the gap, the defect's charge seems to go from +1 to −1. (+1/−1) isn't settled: at a charge of 0, its electron might trap itself in so polar a crystal, and no distortion that would trap it was calculated. Whatever that state's energy, the charges +1 and −1 cross 0.45 eV above the valence-band top and 0.17 eV below the conduction-band bottom, so the donor level is at least that deep. The charge of −1 may not be stable at all, since the state at a charge of 0 may lie lower.", "Counting from the valence-band top, the study from r²SCAN's energies, in HSE06's gap of 0.5 eV, has (+1/−1) at 0.14 eV. That puts (+1/−1) 0.38 eV below HSE06's conduction-band bottom.", "At a charge of +1, it has 1 Cu at 2.33 Å, 4 As at 2.53 to 2.63 Å and 3 Ca at 2.73 to 2.76 Å, and one Cu atom has moved 1.2 Å away from it. At a charge of −1, it has 1 As at 2.24 Å, 4 Cu at 2.36 to 2.67 Å and 2 Ca at 2.70 Å, and one As atom has moved 1.0 Å away from it.", "These further numbers aren't settled. By DD-RSH-CAM's own states, at +1, 0, −1 and −2, (+1/0) lies 0.10 eV inside the conduction band.", "The remaining notes are on the crystal's structure and ground state.", "In r²SCAN, a gap as narrow as this crystal's is often half the real one, or less."], "on_the_method": {"known_error": "This sort of defect wasn't checked systematically, but donors' levels deeper than 0.1 eV were 0.4 eV from measured ones on average, and anion vacancies' 0.2 eV."}}, "run_times": {"this_property": ["Our DFT code, r²SCAN DFPT permittivity and Born charges with their ground state (6 atoms, 256 k-points, further k-points of its own for the field's response): 1.9 min on 4 vCPUs (AMD EPYC).", "Our DFT code, RPA@r²SCAN dielectric matrix at one q-point with its ground state (6 atoms, 4 k-points, 1,068 empty bands, 150 eV screening cutoff): 7 s on 16 vCPUs (AMD EPYC).", "Our DFT code, DD-RSH-CAM single point (6 atoms, 196 k-points): 31 s on 16 vCPUs (AMD EPYC).", "Our DFT code, DD-RSH-CAM's screened stand-in single point with band energies, 2 runs (6 atoms, 196 k-points): 42 s (bands at 2 k-points) and 42 s (bands at 1 k-point) on 16 vCPUs (AMD EPYC).", "Our DFT code, r²SCAN single point (6 atoms, 108 k-points): 4 s on 4 vCPUs (AMD EPYC).", "Our DFT code, HSE06 single point with band energies (6 atoms, 196 k-points, bands at 2 k-points): 40 s on 16 vCPUs (AMD EPYC).", "Our DFT code, r²SCAN single point with band energies (6 atoms, 196 k-points, bands at 4 k-points): 6 s on 4 vCPUs (AMD EPYC).", "Our DFT code, r²SCAN DFPT Γ-point phonons, permittivity and Born charges with their ground state (6 atoms, 256 k-points, further k-points of its own for the field's response): 41 s on 16 vCPUs (AMD EPYC).", "pydefect, finite-size charge corrections, 20 runs: 2 to 3 s each on 4 vCPUs, summing to 50 s.", "Its runs, timed or not, include those on the perfect crystal, and the semilocal search for the defect's structures."]}}